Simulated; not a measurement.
{"material": "amorphous Si₈₉H₁₁ at 2.354 g/cm³", "family": "covalent amorphous films", "design": {"base": "Si", "second": "H", "second_percent": 11, "third": null, "third_percent": 0, "fourth": null, "fourth_percent": 0, "packing": 103}, "nominal_atomic_percent": {"H": 11.0, "Si": 89.0}, "method": "One cell of this glass, which learned potentials quenched from the melt and DFT then relaxed. One cell's values scatter about the glass's. Springs hindered gas molecules from forming while it was hot, and where there is Si they also hinder any O from bonding to C or H. The density is an input. So fast a quench leaves far more dangling bonds than a real film has, and the composition may really crystallise or unmix. VASP then calculated the cells in r²SCAN+rVV10 at one k-point, without spin. A cell counts as relaxed if no force is over 0.15 eV/Å. A learned potential proposes how the ions follow a strain or a field, and directions in which it slides are pinned. That can leave one cell's modulus a fifth too high. The moduli are Voigt's averages, an upper bound. Neighbours are counted within 0.4 Å of the sum of their covalent radii but not across four-membered rings, and their means are over the atoms other than hydrogen. The mean bond length averages each kind of bond's median, and leaves out bonds to hydrogen. The formation energy is from the elements' crystals and molecules, whose runs had their own cutoff and k-meshes, with no correction. The electrons' responses are plain r²SCAN's. The spectrum is of independent electrons on a finer mesh, with the empty bands raised by HSE06's shift. The index is at 633 nm, from ε∞ in a finite field, with that spectrum's dispersion. A defect's absorption can pull a cell's index below √ε∞.", "check_against_measurements": {"summary": "Against measurements on deposited films, at their measured densities, this method's mean error, and its root-mean-square error in a change, were: Young's modulus 15% high and 31% (9 cases, and 4 with no value); index 31% high and 76% (10 cases, and 7 with no value); dielectric constant κ 4% low and 23% (13 cases, and 1 with no value). Over amorphous materials of all sorts, they were 1% high and 2% for 50 bond lengths, and 1% high and 13% for 53 coordination numbers. The index did no better than predicting no change. No formation energy or thermal conductivity was compared.", "properties": {"Young's modulus": {"bar": "missed, with an error in a change of 31%, against a bar of 22% and 143% for predicting no change", "least_change_taken_as_resolved": "37%"}, "dielectric constant κ": {"bar": "missed, with an error in a change of 23%, against a bar of 15% and 40% for predicting no change", "least_change_taken_as_resolved": "27%"}, "mean bond length": {"bar": "missed, with an error in a change of 2.7% among films, against a bar of 2% and 22% for predicting no change", "least_change_taken_as_resolved": "4%"}, "mean coordination number": {"bar": "missed, with an error in a change of 13% (15% among films), against a bar of 10% and 69% for predicting no change", "least_change_taken_as_resolved": "17%"}}, "failed": {"refractive index": "an error in a change of 76%, against a bar of 3.5% and 18% for predicting no change"}}, "atoms_in_the_cell": {"H": 12, "Si": 96}, "density_g_per_cm3": 2.354, "youngs_modulus_gpa": 113.318, "mean_coordination": 4.01, "mean_bond_length_angstrom": 2.333, "formation_energy_ev_per_atom": 0.245, "pressure_gpa": 3.627, "bulk_modulus_gpa": 83.297, "shear_modulus_gpa": 44.499, "hse06_gap_between_levels_at_gamma_ev": 0.402, "failures": ["It gave no response to a field. Its ε∞ was very uneven or far too large, as a level in the gap can make it, and is left out."], "structure_from_the_learned_potential": {"cubic_cell_side_angstrom": 12.408, "positions_angstrom": {"H": [[1.635, 4.832, 6.578], [5.932, 3.027, 7.538], [1.155, 4.82, 4.598], [9.688, 2.022, 11.13], [10.758, 2.402, 4.535], [2.264, 6.503, 3.195], [0.517, 6.511, 5.559], [3.662, 4.51, 7.737], [12.251, 6.88, 8.194], [2.989, 2.162, 6.848], [7.85, 4.4, 8.567], [9.764, 3.589, 6.748]], "Si": [[0.265, 3.354, 10.751], [6.04, 6.424, 10.051], [3.945, 9.036, 8.448], [5.719, 0.103, 5.758], [2.528, 9.173, 5.491], [10.944, 11.988, 6.746], [11.516, 7.652, 10.524], [7.846, 5.631, 6.14], [8.145, 4.728, 0.994], [9.011, 2.706, 1.829], [1.916, 11.139, 6.64], [2.006, 10.818, 11.85], [7.859, 3.717, 4.821], [7.861, 9.655, 6.886], [5.878, 8.569, 7.257], [2.441, 9.443, 3.188], [5.532, 12.319, 8.226], [4.07, 2.983, 0.961], [11.615, 8.307, 0.297], [5.635, 10.875, 2.264], [10.227, 1.766, 0.088], [7.932, 9.302, 4.624], [4.23, 9.868, 11.655], [9.602, 8.514, 9.597], [10.044, 2.645, 7.871], [5.975, 3.89, 3.433], [0.266, 1.227, 9.618], [3.934, 3.197, 10.1], [4.391, 5.063, 4.724], [10.002, 3.464, 3.796], [3.42, 11.349, 8.38], [6.097, 10.614, 4.46], [11.233, 5.295, 10.489], [11.371, 9.736, 6.537], [7.833, 11.606, 8.134], [9.686, 8.401, 7.362], [11.601, 9.021, 4.357], [2.608, 7.398, 2.049], [7.58, 7.004, 4.254], [0.542, 0.553, 5.804], [11.095, 5.374, 3.144], [5.048, 1.888, 2.737], [8.041, 7.318, 10.801], [11.414, 5.51, 8.167], [9.717, 9.777, 3.325], [9.06, 5.227, 11.27], [2.367, 4.024, 4.311], [4.132, 5.68, 6.949], [2.565, 7.564, 7.223], [6.541, 0.461, 1.663], [0.245, 4.9, 1.453], [7.031, 0.425, 11.812], [4.798, 8.885, 5.224], [5.276, 7.044, 3.879], [12.351, 2.186, 7.546], [12.176, 2.865, 0.483], [9.353, 10.827, 9.759], [0.411, 10.37, 2.885], [8.997, 0.787, 6.914], [4.862, 7.033, 1.619], [9.036, 6.316, 2.477], [6.202, 6.338, 7.707], [7.567, 1.439, 5.221], [3.714, 1.275, 11.51], [2.199, 0.013, 10.131], [5.653, 4.354, 11.161], [3.494, 11.457, 2.732], [4.178, 7.857, 10.425], [8.643, 11.146, 11.892], [7.863, 8.972, 0.059], [10.155, 12.008, 2.87], [2.567, 0.132, 0.893], [9.571, 8.333, 1.497], [1.033, 6.848, 0.427], [10.02, 6.31, 6.514], [11.386, 11.748, 9.05], [8.271, 0.898, 3.071], [0.995, 1.495, 1.875], [0.913, 4.282, 7.747], [11.642, 6.762, 4.854], [3.932, 0.654, 4.372], [10.53, 11.923, 0.573], [6.941, 2.431, 10.521], [0.513, 10.133, 8.257], [12.339, 0.178, 3.541], [8.654, 3.632, 9.575], [5.491, 2.181, 8.689], [2.138, 6.722, 10.699], [5.168, 11.923, 10.778], [5.693, 9.072, 0.879], [2.033, 4.496, 9.799], [12.382, 10.443, 0.563], [0.954, 7.958, 9.042], [2.094, 3.561, 2.096], [2.416, 2.004, 5.472], [5.748, 4.884, 1.11]]}}, "structure_relaxed_by_dft": {"cubic_cell_side_angstrom": 12.408, "positions_angstrom": {"H": [[1.623, 4.851, 6.549], [6.274, 2.985, 7.394], [1.163, 4.812, 4.551], [9.657, 1.941, 11.095], [10.725, 2.398, 4.555], [2.304, 6.397, 3.146], [0.527, 6.533, 5.626], [3.654, 4.495, 7.616], [12.226, 6.89, 8.156], [3.024, 2.223, 6.854], [7.921, 4.501, 8.596], [9.759, 3.628, 6.712]], "Si": [[0.341, 3.337, 10.779], [6.069, 6.39, 10.125], [3.984, 9.034, 8.487], [5.738, 0.122, 5.686], [2.5, 9.138, 5.561], [10.944, 11.999, 6.818], [11.514, 7.69, 10.514], [7.832, 5.61, 6.141], [8.228, 4.791, 1.009], [9.015, 2.708, 1.804], [1.89, 11.135, 6.682], [2.062, 10.964, 11.921], [7.815, 3.73, 4.734], [7.855, 9.67, 6.911], [5.885, 8.551, 7.269], [2.356, 9.343, 3.272], [5.546, 12.372, 8.101], [3.501, 2.146, 0.89], [11.629, 8.32, 0.3], [5.527, 10.911, 2.259], [10.213, 1.734, 0.054], [7.909, 9.308, 4.649], [4.244, 9.924, 11.673], [9.594, 8.526, 9.582], [10.029, 2.689, 7.85], [5.9, 3.896, 3.313], [0.253, 1.241, 9.62], [4.082, 3.321, 9.865], [4.393, 5.123, 4.666], [10.011, 3.458, 3.77], [3.456, 11.361, 8.383], [6.089, 10.616, 4.422], [11.314, 5.306, 10.526], [11.371, 9.747, 6.568], [7.835, 11.632, 8.149], [9.675, 8.396, 7.348], [11.586, 9.012, 4.389], [2.618, 7.356, 2.039], [7.573, 7.008, 4.278], [0.573, 0.58, 5.86], [11.138, 5.367, 3.179], [4.993, 1.882, 2.62], [8.067, 7.332, 10.815], [11.404, 5.504, 8.193], [9.69, 9.745, 3.355], [9.137, 5.266, 11.291], [2.398, 4.039, 4.262], [4.16, 5.697, 6.914], [2.591, 7.547, 7.272], [6.493, 0.458, 1.607], [0.199, 4.896, 1.426], [7.053, 0.442, 11.773], [4.778, 8.921, 5.24], [5.273, 7.11, 3.852], [12.341, 2.233, 7.562], [12.138, 2.844, 0.496], [9.362, 10.842, 9.782], [0.374, 10.374, 2.91], [9.001, 0.806, 6.901], [4.891, 7.082, 1.584], [9.081, 6.33, 2.537], [6.213, 6.311, 7.755], [7.58, 1.45, 5.18], [3.795, 1.418, 11.117], [2.207, 0.058, 10.113], [5.67, 4.301, 11.254], [3.393, 11.354, 2.888], [4.213, 7.859, 10.481], [8.657, 11.158, 11.922], [7.887, 8.986, 0.082], [10.078, 11.973, 2.894], [2.41, 0.101, 1.19], [9.594, 8.325, 1.513], [1.032, 6.831, 0.423], [10.001, 6.288, 6.524], [11.404, 11.734, 9.111], [8.22, 0.89, 3.017], [0.766, 1.445, 2.042], [0.921, 4.328, 7.743], [11.654, 6.754, 4.896], [3.945, 0.678, 4.344], [10.554, 11.908, 0.607], [6.981, 2.442, 10.482], [0.518, 10.116, 8.298], [12.191, 0.135, 3.679], [8.697, 3.685, 9.588], [5.656, 2.25, 8.55], [2.168, 6.722, 10.723], [5.193, 11.942, 10.764], [5.72, 9.117, 0.895], [2.084, 4.505, 9.776], [0.011, 10.452, 0.568], [0.959, 7.938, 9.075], [1.961, 3.465, 2.095], [2.453, 2.036, 5.472], [5.872, 4.978, 1.123]]}}, "run_times": ["melt and quenches on learned NEPs in LAMMPS, and an anneal on PET-MAD-S 1.6, 6 runs (108 to 109 atoms): 4,333 to 5,182 s each on 4 vCPUs (AMD EPYC).", "r²SCAN+rVV10 relaxation in VASP, 6 runs (108 to 109 atoms): 299 to 768 s each on 16 vCPUs (AMD EPYC, Intel Xeon).", "r²SCAN response to a field in VASP, 2 runs (108 to 109 atoms): 1,296 to 2,215 s each on 16 vCPUs (AMD EPYC).", "r²SCAN+rVV10 force constants in VASP, 2 runs (108 to 109 atoms): 331 to 481 s each on 16 vCPUs (AMD EPYC).", "r²SCAN+rVV10 elastic constants in VASP, 6 runs (108 to 109 atoms): 518 to 802 s each on 16 vCPUs (AMD EPYC, Intel Xeon).", "HSE06 levels in VASP, 4 runs (108 to 109 atoms): 65 to 82 s each on 16 vCPUs (AMD EPYC, Intel Xeon).", "r²SCAN optical spectrum in VASP, 4 runs (108 to 109 atoms): 259 to 358 s each on 16 vCPUs (AMD EPYC, Intel Xeon).", "r²SCAN response to a field in VASP, with no result, 2 runs: 39 to 50 s each on 16 vCPUs (AMD EPYC)."]}